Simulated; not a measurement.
{"formula": "Cu3Al2(SeO3)6", "space_group": "P2_1/c", "property": "orbital make-up of the electronic states", "method": {"name": "r²SCAN+U (U = 3 eV on Cu), with Löwdin's projections of the states", "program": "our DFT code", "known_error": "In our tests on eleven compounds of Cr to Ni, VASP's U, which acts on other orbitals than our DFT code's, gave the d states 1 to 9 points more of the valence edge, in one made the lowest empty state another band's, and moved the d states' centre up by up to 0.4 eV and the anion's p down by up to 0.6 in the five where those were compared, while another choice of orbitals often changes a share by 10 to 60% of itself."}, "notes": ["Our DFT code projects the states on free atoms' orbitals, made orthogonal by Löwdin's method, and our own script averages over energy, so counts and shares are approximate.", "A shell's centre is the mean energy of the middle 80% of its filled states, over all its element's atoms, and its marks are the means around their 10% and 90% points. Its count includes its share of the bonds, so a formally empty shell has one too.", "What a shell has below the lowest energy that is counted, as in the 2s bands of N, O and F, is left out, so its count can be short.", "Energies are from the valence-band top, and states are counted down to −12 eV. A shell may have gaps between its marks, so its centre is a mean and needn't be a level. Weight in a distant band can pull a mark far out, and the centre too.", "The U lowers the filled states of the shell that it acts on and raises the empty ones, so these figures depend on its size.", "The shares of the highest filled and the lowest empty state are means over any states that are degenerate with them. Those within 0.3 eV can differ, since a flatter band nearby can outweigh that state.", "The rest of the states lies in shells that aren't named, such as most elements' outer s, or in no orbital, as between the atoms. Most metals' empty p shells aren't projected on, so their neighbours' counts and shares take in part of that weight.", "These states are calculated without spin–orbit coupling, which would split Se 4p.", "The remaining notes are on the crystal's structure and ground state.", "In our tests on ten oxides and oxychlorides of divalent Cu, the gap in r²SCAN with a U missed measured ones by 0.4 eV on average, and was from 1.0 too narrow to 0.4 too wide.", "r²SCAN+U can choose the wrong magnetic order, or give one to a crystal that really has none."], "caution": "The crystal's structure or ground state is in some doubt; see the notes after the results.", "values": {"filled_shells": {"Cu 3d": {"electrons_per_atom": 9.2, "centre_eV": -3.59, "lower_mark_eV": -5.8, "upper_mark_eV": -1.6}, "Al 3p": {"electrons_per_atom": 0.8, "centre_eV": -5.03, "lower_mark_eV": -9.3, "upper_mark_eV": -2.1}, "Se 4p": {"electrons_per_atom": 2.1, "centre_eV": -5.13, "lower_mark_eV": -7.1, "upper_mark_eV": -1.4}, "O 2p": {"electrons_per_atom": 5.0, "centre_eV": -3.19, "lower_mark_eV": -7.0, "upper_mark_eV": -0.8}}, "shares_within_0.3_eV_of_the_valence_band_top_percent": {"O 2p": 73, "Se 4p": 12, "Cu 3d": 3, "the rest": 13}, "shares_within_0.3_eV_of_the_conduction_band_bottom_percent": {"Cu 3d": 66, "O 2p": 24, "Se 4p": 4, "the rest": 6}, "shares_of_the_highest_filled_state_percent": {"O 2p": 73, "Se 4p": 12, "Cu 3d": 2, "the rest": 13}, "shares_of_the_lowest_empty_state_percent": {"Cu 3d": 66, "O 2p": 23, "Se 4p": 5, "the rest": 6}}, "structure": {"cell": {"a": 12.135, "b": 8.129, "c": 7.571, "beta": 96.08}, "sites": [["Cu", "2a", 0, 0, 0], ["Cu", "4e", 0.1226, 0.1186, 0.3727], ["Al", "4e", 0.3261, 0.5054, 0.1362], ["Se", "4e", 0.1077, 0.6868, 0.1881], ["Se", "4e", 0.2896, 0.0986, 0.0512], ["Se", "4e", 0.4567, 0.7013, 0.8705], ["O", "4e", -0.0005, 0.2357, 0.9608], ["O", "4e", 0.0178, 0.5316, 0.2418], ["O", "4e", 0.1788, 0.0327, 0.1496], ["O", "4e", 0.1821, 0.5934, 0.04], ["O", "4e", 0.2506, 0.0249, 0.845], ["O", "4e", 0.2539, 0.1941, 0.5183], ["O", "4e", 0.3687, 0.7224, 0.2003], ["O", "4e", 0.3834, 0.5319, 0.9194], ["O", "4e", 0.446, 0.1099, 0.7466]], "relaxed_in": "r²SCAN+U (U = 3 eV on Cu)", "starting_structure": "a guess, made by putting other elements into another crystal's structure, and relaxing or resizing it with learned potentials"}, "ground_state": {"method": "r²SCAN+U", "program": "our DFT code", "energy_above_hull_meV_per_atom": 0, "magnetic_order": "antiferromagnetic"}, "notes_on_the_results": {"notes": ["The remaining notes are on the crystal's structure and ground state.", "The electrons with a U may settle in several states, and this is the lowest that a search found in this cell."]}, "run_times": {"this_property": ["Our DFT code, r²SCAN+U single point with density of states (58 atoms, 36 k-points, 280-point k-mesh for the density of states, spin-polarised): 16 min on 16 vCPUs (Intel Xeon)."]}}